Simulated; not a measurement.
{"formula": "Tl3PbPu2Te6", "space_group": "C2/m", "property": "altermagnetism and spin splitting", "method": {"name": "r²SCAN+rVV10", "program": "dft", "known_error": "Its classing of a given order agreed with a second analysis for all 137 antiferromagnets in our tests, so it is as sure as the calculated order and structure."}, "notes": ["These values belong to the calculated collinear order, which may well not be the real one, and another order would have others.", "The values leave out spin–orbit coupling.", "The remaining notes are on the crystal's structure and ground state.", "A partly filled 5f shell has several states in r²SCAN, and a calculation can end in one that is up to 0.1 eV per atom above the lowest, with another gap and another ranking of the magnetic orders. In our tests, r²SCAN's volumes for metals with moments on plutonium ran from 6% too small to 10% too large.", "The moments on plutonium are the spins alone, without the orbital moment, which opposes the spin and is usually as large or larger. The real moments on plutonium, and their order, may be quite different, and in many such metals they vanish. With five 5f electrons plutonium's real moment is about 1 μB at most, and with six it is zero, so a larger spin here doesn't mean a larger real moment.", "DFT can miss strong correlation in the 5f bands of plutonium, so the real states at the Fermi level may be quite different.", "r²SCAN+rVV10 can give a metal moments that are too large, or that the real one lacks, and can choose the wrong order."], "structure": {"cell": {"a": 7.916, "b": 13.467, "c": 8.331, "beta": 107.81}, "sites": [["Tl", "2a", 0, 0, 0], ["Tl", "4g", 0, 0.3386, 0], ["Pb", "2d", 0, 0.5, 0.5], ["Pu", "4h", 0, 0.1677, 0.5], ["Te", "4i", 0.225, 0, 0.7178], ["Te", "8j", 0.2493, 0.3256, 0.7234]], "relaxed_in": "r²SCAN+rVV10", "starting_structure": "a calculated one from the Alexandria database"}, "values": {"is_altermagnet": false, "largest_spin_moment_within_a_sphere_μB": 4.8}, "ground_state": {"method": "r²SCAN+rVV10", "program": "dft", "energy_above_hull_meV_per_atom": 11, "magnetic_order": "antiferromagnetic"}, "notes_on_the_results": {"notes": ["In the calculated order, spins are parallel out to 7.92 Å, and opposed in all of the Pu–Pu pairs at 8.33 Å and in all at 8.36 Å. The real crystal's pattern can be another.", "It isn't an altermagnet, since a translation takes one spin's atoms to the other's, which makes the two spins' bands the same at every k-point. None of the orders that were searched is one.", "The remaining notes are on the crystal's structure and ground state.", "Spin–orbit coupling takes the ground state's density of states at the Fermi level from 0.35 to 0.43 per eV per atom."]}}